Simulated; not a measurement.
{"formula": "Pd5GaAl2", "space_group": "Pbam", "property": "plasma frequency and Fermi velocity", "method": {"name": "r²SCAN", "program": "The DFT code and BoltzTraP2 26.3.1", "known_error": "In our tests on 28 metals, its plasma frequencies missed the measured ones by 13% in the median and were mostly too high, most of all in the magnets Fe and FeSn, at 1.7 and 2.6 times the measured."}, "notes": ["BoltzTraP2 interpolated the bands from 396 irreducible k-points. The sums over the Fermi surface are at 300 K, without spin–orbit coupling. The plasma frequency is Drude's, unscreened. All electrons are taken to have one mean free path λ, which isn't calculated. Correlations that make electrons heavier are left out."], "values": {"plasma_frequency_eV": 3.72, "rms_fermi_velocity_1e5_m_per_s": 4.47, "resistivity_times_mean_free_path_1e-16_ohm_m2": 17.9, "lowest_plasma_frequency_eV": 3.51, "highest_plasma_frequency_eV": 4.02, "resistivity_times_mean_free_path_along_best_axis_1e-16_ohm_m2": 15.0, "resistivity_times_mean_free_path_along_worst_axis_1e-16_ohm_m2": 20.6}, "structure": {"cell": {"a": 5.411, "b": 10.541, "c": 4.031}, "sites": [["Pd", "2a", 0, 0, 0], ["Pd", "4g", 0.0943, 0.2667, 0], ["Pd", "4h", 0.1892, 0.6062, 0.5], ["Ga", "2c", 0, 0.5, 0], ["Al", "4h", 0.1594, 0.8559, 0.5]], "relaxed_in": "r²SCAN", "starting_structure": "a calculated one from the Alexandria database"}, "ground_state": {"method": "r²SCAN", "program": "dft", "energy_above_hull_meV_per_atom": 6, "magnetic_order": "none"}, "notes_on_the_results": {"notes": ["The plasma frequency is 4.02 eV along c, 3.62 along b and 3.51 along a, with a root mean square of 3.72. On their own k-mesh, these sums have 0.38 states per eV and atom at the Fermi level.", "The resistivity times λ is 15.0 × 10⁻¹⁶ Ω m² along c, 19.3 along a and 20.6 along b, with a harmonic mean of 17.9."]}, "run_times": {"this_property": ["r²SCAN single point with band energies, 5 runs (16 atoms, 192 k-points): from 15 s (bands at 64 k-points) to 33 s (bands at 320 k-points) on 16 vCPUs (AMD EPYC), summing to 2.0 min.", "BoltzTraP2, band interpolation and Boltzmann transport, 3 runs (16 atoms, 8 bands): from 6 s (64 irreducible k-points) to 6 s (396 irreducible k-points) on 4 vCPUs (AMD EPYC), summing to 18 s.", "Together these used 33 vCPU-minutes."]}}